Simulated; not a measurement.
{"formula": "YMgIr4", "space_group": "F-43m", "property": "electric field gradients and quadrupole couplings", "method": {"name": "r²SCAN", "program": "dft", "known_error": "These runs use's own PAW data, which differ from the ground state's."}, "notes": ["The gradients are for atoms at rest. Vzz is the tensor's principal value of largest size. A coupling is the size of eQVzz/h, for the isotope's tabulated quadrupole moment Q (Stone, IAEA, INDC(NDS)-0833, 2021).", "Spin–orbit coupling is left out, which can move the gradients at and beside Ir. In our tests it moved some heavy elements' by next to nothing, and Bi's in Bi₂Se₃ by over half."], "structure": {"cell": {"a": 7.435}, "sites": [["Y", "4a", 0, 0, 0], ["Mg", "4c", 0.25, 0.25, 0.25], ["Ir", "16e", 0.6246, 0.6246, 0.6246]], "relaxed_in": "r²SCAN", "starting_structure": "a calculated one from the Alexandria database"}, "values": {"sites": {"Y": {"Vzz_1e21_V_per_m2": 0.0}, "Mg": {"Vzz_1e21_V_per_m2": 0.0}, "Ir": {"Vzz_1e21_V_per_m2": -20.2, "asymmetry": 0.0, "Vzz_axis": "along ⟨111⟩", "isotope": "191Ir", "quadrupole_coupling_size_MHz": 398, "highest_NQR_line_MHz": 199}}}, "ground_state": {"method": "r²SCAN", "program": "dft", "energy_above_hull_meV_per_atom": 16, "magnetic_order": "none"}, "notes_on_the_results": {"notes": ["Among the atoms of Ir, Vzz lies along 4 different directions.", "By Löwdin's projections in the DFT code, Ir's d orbitals hold 8.06 electrons, and dxy + dx²−y² − (dxz + dyz)/2 − dz² is +0.34, with z along the axis of Vzz. These counts move charge from anions to cations, so they compare only between sites with like neighbours, and to about 0.03 electron. A positive imbalance makes Vzz more positive, but uneven p orbitals, which aren't counted, often outweigh it.", "The gradient at Ir is less sure than the known error says."]}, "run_times": {"this_property": ["r²SCAN single point with electric field gradients (6 atoms, 16×16×16 k-mesh): 24 s on 4 vCPUs (Intel Xeon).", "r²SCAN single point with electric field gradients on a coarser k-mesh as a check (6 atoms, 12×12×12 k-mesh): 27 s on 4 vCPUs (Intel Xeon).", "r²SCAN single point (6 atoms, 1,024 k-points): 11 s on 4 vCPUs (AMD EPYC).", "Together these used 4.1 vCPU-minutes."]}}